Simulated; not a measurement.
{"formula": "Y5Ni2Bi", "space_group": "I4/mcm", "property": "surface energy and work function", "of": {"face": "(1 1 0)", "termination": "half a plane of Y2Bi2, with 2 Y at 1.03 Å beneath it as cut"}, "method": {"name": "r²SCAN on a slab", "program": "dft"}, "notes": ["The cut leaves half of one plane on each side, and a face that ends in a whole plane can have very different values.", "The cut breaks 13.6 Y–Bi (3.31 to 3.36 Å), 10.9 Y–Ni (2.94 to 3.02 Å) and 10.9 Y–Y (3.43 Å) bonds per nm², for the two new faces together.", "The slab is bare and stoichiometric. A learned potential (PET-OMat) chose its cut and starting positions, from which r²SCAN relaxed it.", "The values leave out spin–orbit coupling."], "caution": "Some of these results are doubtful; see the notes after them.", "values": {"surface_energy_J_per_m2": null, "work_function_eV": null}, "structure": {"cell": {"a": 7.719, "c": 13.444}, "sites": [["Y", "4c", 0, 0, 0], ["Y", "16l", 0.1554, 0.6554, 0.1343], ["Ni", "8h", 0.3681, 0.8681, 0], ["Bi", "4a", 0, 0, 0.25]], "relaxed_in": "r²SCAN", "starting_structure": "a calculated one from the Materials Project", "slab": {"atoms": 32, "thickness_A": 10.9, "surface_cell": {"a": 8.66, "b": 8.66, "gamma": 101.8}}}, "ground_state": {"method": "r²SCAN", "program": "dft", "energy_above_hull_meV_per_atom": 24, "magnetic_order": "none"}, "notes_on_the_results": {"notes": ["More than 3.5 Å below the face, neighbouring atoms move 0.8 Å against each other as the slab relaxes, so it may no longer be a piece of this crystal. So its figures are unreliable, and none is given as a value."], "on_the_method": {"known_error": "None applies, since it gives no value."}}, "run_times": {"this_property": ["The learned potential PET-OMat, first guess at the structure, which DFT may not use (16 atoms): 13 s on 4 vCPUs (AMD EPYC).", "The learned potential PET-OMat, screening and relaxations of candidate slabs, 3 runs (at most 112 atoms): from 62 s (1 face) to 4.2 min (13 faces) on 16 vCPUs, summing to 6.6 min.", "r²SCAN relaxation in a fixed cell, 7 runs (cell with vacuum): from 35 s (32 atoms, 25 k-points, 4 steps) to 3.3 min (32 atoms, 25 k-points, 11 steps) on 16 vCPUs (AMD EPYC), summing to 16 min.", "r²SCAN single point, 13 runs: from 31 s (32 atoms, 49 k-points, cell with vacuum) to 2.6 min (64 atoms, 28 k-points, cell with vacuum) on 16 vCPUs (AMD EPYC), summing to 17 min.", "Together these used 11 vCPU-hours.", "These runs were for 7 cuts of its faces together."]}}